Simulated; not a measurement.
{"formula": "CaCuGe3", "space_group": "P2/m", "property": "orbital make-up of the electronic states", "method": {"name": "r²SCAN, with Löwdin's projections of the states", "program": "our DFT code", "known_error": "In our tests on 61 crystals, our DFT code and VASP agreed within 0.05 eV on a centre and 1 point on a share nine times in ten, but another choice of orbitals often changes a share by 10 to 60% of itself, and typically moves a centre by 0.1 eV, or by 0.3 for an early metal's d and 0.7 for a metal's p."}, "notes": ["Our DFT code projects the states on free atoms' orbitals, made orthogonal by Löwdin's method, and our own script averages over energy, so counts and shares are approximate.", "A shell's centre is the mean energy of the middle 80% of its filled states, over all its element's atoms, and its marks are the means around their 10% and 90% points. Its count includes its share of the bonds, so a formally empty shell has one too.", "Energies are from the Fermi level, and states are counted down to −12 eV, or −17 for Ge 4s and Ge 4p. A shell may have gaps between its marks, so its centre is a mean and needn't be a level. Weight in a distant band can pull a mark far out, and the centre too.", "Densities of states are of both spins, and are converged to about 5%, except beside narrow peaks and in dips. Those at the Fermi level are averaged over about 0.1 eV, so beside a steep edge they take in its tail.", "The rest of the states lies in shells that aren't named, such as most elements' outer s, or in no orbital, as between the atoms. Most metals' empty p shells aren't projected on, so their neighbours' counts and shares take in part of that weight.", "The empty d shell of Ca is projected on for the shares, and not for the counts.", "The d shell of Ca is wide enough to take in part of the neighbours' states, so its weight at the Fermi level can be too high."], "values": {"filled_shells": {"Cu 3d": {"electrons_per_atom": 9.7, "centre_eV": -3.88, "lower_mark_eV": -4.7, "upper_mark_eV": -2.7}, "Ge 4s": {"electrons_per_atom": 1.5, "centre_eV": -8.78, "lower_mark_eV": -11.5, "upper_mark_eV": -3.4}, "Ge 4p": {"electrons_per_atom": 3.1, "centre_eV": -3.34, "lower_mark_eV": -8.1, "upper_mark_eV": -0.9}}, "states_at_the_fermi_level_per_eV_per_atom": 0.27, "mean_states_per_eV_per_atom_in_ranges_from_the_fermi_level": {"−1.5 to 0 eV": 0.34, "−0.3 to 0 eV": 0.31, "0 to 0.3 eV": 0.25, "0 to 1.5 eV": 0.25}, "shares_at_the_fermi_level_percent": {"Ge 4p": 59, "Ca 3d": 19, "Ge 4s": 9, "Cu 3d": 8, "the rest": 5}, "states_at_the_fermi_level_per_eV_per_atom_of_its_element": {"Ca 3d": 0.26, "Cu 3d": 0.1, "Ge 4s": 0.039, "Ge 4p": 0.26}}, "structure": {"cell": {"a": 4.21, "b": 4.181, "c": 11.128, "beta": 100.97}, "sites": [["Ca", "2m", 0.1704, 0, 0.3364], ["Cu", "2n", 0.4252, 0.5, 0.7783], ["Ge", "2m", 0.3757, 0, 0.8905], ["Ge", "2n", 0.0337, 0.5, 0.1125], ["Ge", "2n", 0.2823, 0.5, 0.5623]], "relaxed_in": "r²SCAN", "starting_structure": "a calculated one from the Alexandria database"}, "ground_state": {"method": "r²SCAN", "program": "our DFT code", "energy_above_hull_meV_per_atom": 61, "magnetic_order": "none"}, "notes_on_the_results": {"notes": ["Within 1.5 eV of the Fermi level the density of states, per eV and atom and averaged over about 0.1 eV, is highest (0.52) at the lower end of that range. Within 1.5 eV of the Fermi level it is lowest (0.19) at +0.75 eV."]}, "run_times": {"this_property": ["Our DFT code, r²SCAN single point with density of states, 2 runs (10 atoms, 324 k-points, 1,536-point k-mesh for the density of states): 38 to 44 s each on 16 vCPUs (AMD EPYC).", "Of these, the runs added for the analysis of the shells (methods run: r²SCAN) used 10 vCPU-minutes.", "Of these, the runs added for the analysis of the Fermi level (methods run: r²SCAN) used 12 vCPU-minutes.", "A calculation may also rest on runs that weren't added for it."]}}